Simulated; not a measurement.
{"formula": "Ba2MgB6O12", "space_group": "R-3", "property": "point defect", "of": {"defect": "Ba on Mg's site"}, "method": {"name": "HSE06 supercell at one k-point, with the atoms held where r²SCAN left them after a search in PBEsol, and corrected for its size", "program": "VASP 6.6.1, with our DFT code for the band gap and the permittivities, and pydefect 0.10.1 for the correction"}, "notes": ["Charges from +2 to −4 were calculated, in a supercell of 84 atoms whose images lie 9.9 Å apart. There, at one mean-value k-point, away from Γ, VASP relaxed 23 defect structures with PBEsol, and then, with r²SCAN, the best at each charge that the defect held. A relaxation stops, often at its first step in the second functional, once it is predicted to gain under 4 meV more in the first or 8 meV in the second, and that gain is counted. One that runs out of steps may have up to 50 meV left. The size correction (after Kumagai and Oba) uses a static permittivity of 6.5 to 7.8 by axis.", "VASP then ran HSE06 on six of the defect's structures and on the perfect cell, with the atoms held. Those are the states that were stable in r²SCAN or might become so, and the hybrid hasn't tested any other charge. The valence-band top is the perfect cell's highest level, moved by r²SCAN's step from its k-point to the true top, and the gap of 7.2 eV is HSE06's by our DFT code.", "An electron that might trap itself beside it wasn't sought.", "The remaining notes are on the crystal's structure and ground state.", "The gap in r²SCAN is typically 20 to 30% too narrow, by our tests."], "caution": "Some of these results are doubtful; see the notes after them.", "structure": {"cell": {"a": 7.079, "c": 16.611}, "sites": [["Ba", "6c", 0, 0, 0.2114], ["Mg", "3a", 0, 0, 0], ["B", "18f", 0.0563, 0.2245, 0.5885], ["O", "18f", 0.005, 0.7674, 0.0794], ["O", "18f", 0.0534, 0.2153, 0.4113]], "relaxed_in": "r²SCAN", "starting_structure": "a measured one from the Crystallography Open Database"}, "values": {"stable_charges": null, "transition_levels": null}, "ground_state": {"method": "r²SCAN", "program": "our DFT code", "energy_above_hull_meV_per_atom": 0, "magnetic_order": "none"}, "notes_on_the_results": {"notes": ["Its levels in HSE06 aren't settled, since the study in r²SCAN, with self-interaction taken out, traps a hole on it, and the hybrid binds it less than that study does, and by under 0.6 eV if at all, on a structure from that study.", "Counting from the valence-band top, the study from r²SCAN's energies, in the same gap, has (+1/0) at 0.71 eV; (0/−2) at 6.42 eV; (−2/−4) at 7.05 eV. That study's energy at a charge of +1 isn't plain r²SCAN's, whose self-interaction tends to spread a carrier. The trapped hole's energy is taken from its orbital, as calculated in the same structure without that carrier. Not all of that study's levels are settled.", "These further numbers aren't settled. By HSE06's own states, at +1, 0, −1, −2, −3 and −4, (+1/0) lies 0.19 eV inside the valence band, (0/−2) lies 0.73 eV below the conduction-band bottom and (−2/−4) lies 0.13 eV below the conduction-band bottom."], "on_the_method": {"known_error": "This sort of defect wasn't checked systematically, but donors' levels deeper than 0.1 eV were 0.3 eV from measured ones on average, and anion vacancies' 0.5 eV."}}, "run_times": {"this_property": ["Our DFT code, r²SCAN single point (21 atoms, 50 k-points): 8 s on 4 vCPUs (AMD EPYC).", "Our DFT code, HSE06 single point with band energies (21 atoms, 3×3×3 k-mesh, bands at 2 k-points): 46 s on 16 vCPUs (AMD EPYC).", "Our DFT code, r²SCAN single point with band energies (21 atoms, 80 k-points, bands at 4 k-points): 15 s on 4 vCPUs (AMD EPYC).", "Our DFT code, r²SCAN DFPT Γ-point phonons, permittivity and Born charges with their ground state (21 atoms, 50 k-points, further k-points of its own for the field's response): 28 s on 16 vCPUs (AMD EPYC).", "pydefect, finite-size charge corrections, 34 runs: 2 to 10 s each on 4 vCPUs (AMD EPYC), summing to 1.8 min.", "Its runs, timed or not, include those on the perfect crystal, and the semilocal search for the defect's structures."]}}